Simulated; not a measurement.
{"material": "NbN on 4H-SiC(000-1)", "family": "contacts to silicon carbide", "design": {"semiconductor": "4H-SiC", "face": "(000-1)", "contact": "NbN"}, "name": "NbN on 4H-SiC(000-1)", "semiconductor": "4H-SiC", "semiconductor_face": "(000-1)", "contact": "NbN", "contact_structure": "rock salt", "contact_space_group": "Fm-3m", "spin": "none, so any magnetic order is left out", "terminating_element": null, "segregated_element": null, "method": "Periodic cells of alternating semiconductor and contact, each with two interfaces and its own orientation of the contact, which takes the strain. The learned potential PET-MAD chose each cell's endings and arrangement. Our DFT code then relaxed all but the semiconductor's middle in r²SCAN (PAW, 480 eV). A barrier joins r²SCAN's Fermi level to the bulk's HSE06 band edges through the electrostatic potential in that middle, with spin–orbit coupling in the valence edge. It is the named face's, and the interface energy is the mean of that face's and the opposite one's. The interface energy is against the bulk semiconductor and a bulk supercell of the strained contact that is free to distort, at the chemical potentials given, which are in the middle of any range that is left free, and against the pure element for any added atoms. That supercell has the area in which the cell was searched, and is at least 8 Å thick. The interface energy with no reservoir has each cell at the potentials that favour it least, of those that the two crystals allow. A relaxation has settled once its forces are under 0.12 eV/Å and the next step promises under 0.03 eV, or once they are under 0.35 eV/Å and two steps have gained under 0.03 eV.", "check_against_measurements": {"summary": "This method failed its comparison with measurements on such contacts. Against 8 published barriers of cleanly laid or reacted contacts on bare 6H-SiC, it was 0.39 eV off (root mean square), and 0.18 eV too high on average. Seven more, on oxygen-covered 3C-SiC, were 0.71 eV too low. Over all 15, the difference between two contacts was 0.51 eV off, which is worse than the 0.41 eV of predicting none, and had the right sign in only 12 of 23 pairs that differ by 0.2 eV or more. Most compounds, and interface energies, are unchecked. The calculated gaps are 0.11 to 0.14 eV under the measured ones in Hara's thesis (Kyoto University). So these values are this method's, and aren't known to be a real contact's.", "properties": {}}, "notes": ["with one cell, the barrier is that of the arrangement found, and another search could give a different one", "on this polar face the barrier is rough, as the potential's slope in the semiconductor's middle is followed in a straight line to the face", "every interface is clean and at 0 K; the search lets the outer 3 to 4 Å of each crystal mix, which for a reactive metal can take up most or all of the contact, as that may be only 11 Å thick", "the search is short and can miss the lowest arrangement, and the barriers have no image lowering or band bending", "the k-mesh is shifted to leave out the zone's centre, so states at a band's very edge aren't sampled; a negative barrier means that the Fermi level lies in the band, and its size is rough", "VASP supplied the band edges' small steps from the k-mesh to the true extrema, and the spin–orbit shift", "the search could add or remove outer atoms, so the element that meets the contact needn't be the one that usually ends this face"], "electron_barrier_eV": 1.23, "hole_barrier_eV": 1.9, "hse06_band_gap_eV": 3.14, "interface_energy_J_per_m2": 0.25, "interface_energy_with_no_reservoir_J_per_m2": 0.61, "values_are": "means over the cells", "cells_without_a_result": 0, "barrier_standard_error_eV": 0.27, "barrier_standard_error_is": "from the 0.27 eV by which such a contact's cells usually scatter", "chemical_potentials_against_the_elements_eV": {"Si": -0.36, "C": -0.36, "Nb": -1.11, "N": -1.11}, "cells": [{"contact_face": "(111)", "contact_strains_percent": [-1.4, -1.4], "area_angstrom2": 24.6, "formula": "C27N15Nb14Si27", "electron_barrier_eV": 1.23, "hole_barrier_eV": 1.9, "interface_energy_J_per_m2": 0.25, "rough_electron_barrier_at_the_opposite_face_eV": 1.39, "k_mesh": [6, 6, 1], "largest_force_eV_per_angstrom": 0.215, "relaxation_settled": true, "thickest_mixed_layer_angstrom": 0.0, "contact_atoms": 29, "contact_atoms_over_3.6_angstrom_from_the_semiconductors": 18, "structure_from_the_learned_potential": {"lattice_angstrom": [[4.614, 2.664, 0.0], [-4.614, 2.664, 0.0], [1.525, -0.946, 35.535]], "species": ["N", "N", "N", "Nb", "Nb", "Nb", "N", "N", "N", "Si", "Si", "Si", "C", "C", "C", "Si", "Si", "Si", "C", "C", "C", "Si", "Si", "Si", "C", "C", "C", "Si", "Si", "Si", "C", "C", "C", "Si", "Si", "Si", "C", "C", "C", "Si", "Si", "Si", "C", "C", "C", "Si", "Si", "Si", "C", "C", "C", "Si", "Si", "Si", "C", "C", "C", "Si", "Si", "Si", "C", "C", "C", "Nb", "Nb", "N", "N", "N", "Nb", "Nb", "Nb", "N", "N", "N", "Nb", "Nb", "Nb", "N", "N", "N", "Nb", "Nb", "Nb"], "cartesian_positions_angstrom": [[0.008, 3.704, -14.631], [-1.479, 0.836, -14.628], [-3.125, 3.498, -14.618], [0.005, 1.855, -13.332], [-3.023, 1.742, -13.312], [-1.576, 4.41, -13.313], [-4.609, 2.67, -12.161], [-1.536, 2.67, -12.101], [1.544, 2.67, -12.1], [-4.612, 2.669, -10.419], [-1.537, 2.667, -10.368], [1.54, 2.667, -10.368], [0.001, 3.561, -9.768], [-1.531, 0.888, -9.765], [-3.08, 3.551, -9.765], [0.0, 3.559, -7.87], [-1.534, 0.889, -7.869], [-3.079, 3.552, -7.869], [0.0, 1.781, -7.25], [-1.54, 4.441, -7.251], [-3.074, 1.777, -7.251], [0.0, 1.778, -5.352], [1.538, 4.442, -5.352], [-1.538, 4.442, -5.353], [1.538, 0.89, -4.722], [-1.538, 0.89, -4.722], [-0.0, 3.553, -4.722], [1.538, 0.888, -2.832], [-1.538, 0.888, -2.832], [0.0, 3.552, -2.832], [-1.538, 2.664, -2.209], [0.0, 0.0, -2.209], [1.538, 2.664, -2.209], [-1.538, 2.664, -0.315], [0.0, 0.0, -0.315], [1.538, 2.664, -0.315], [1.538, 0.888, 0.315], [-1.538, 0.888, 0.315], [0.0, 3.552, 0.315], [1.538, 0.888, 2.203], [-1.538, 0.888, 2.203], [0.0, 3.552, 2.203], [0.0, 1.776, 2.826], [1.538, 4.44, 2.826], [-1.538, 4.44, 2.826], [0.001, 1.775, 4.721], [1.537, 4.438, 4.719], [-1.538, 4.439, 4.719], [1.54, 0.885, 5.355], [-1.539, 0.887, 5.354], [-0.001, 3.552, 5.354], [-3.073, 3.547, 7.239], [-0.0, 3.552, 7.238], [3.073, 3.547, 7.238], [1.528, 2.656, 7.864], [-1.528, 2.654, 7.864], [-0.0, 0.008, 7.863], [1.498, 2.638, 9.756], [-1.497, 2.637, 9.757], [0.0, 0.044, 9.757], [-0.0, 3.6, 10.415], [3.032, 3.522, 10.416], [-3.031, 3.525, 10.416], [3.073, 1.772, 12.085], [-3.077, 1.775, 12.098], [1.46, 2.653, 13.169], [0.031, 0.067, 13.171], [-1.498, 2.594, 13.178], [-0.076, 3.543, 14.382], [1.567, 0.954, 14.386], [3.114, 3.483, 14.384], [-1.544, 4.429, 15.838], [-0.001, 1.767, 15.812], [1.537, 4.44, 15.601], [-1.674, 2.57, 17.102], [0.127, -0.103, 17.101], [1.54, 2.829, 17.094], [3.187, 3.459, 18.409], [-0.119, 3.46, 18.408], [-3.086, 3.687, 18.329], [3.02, 1.706, 19.795], [0.042, 1.716, 19.8], [-3.08, 1.8, 19.5]]}, "structure_relaxed_in_r2scan": {"lattice_angstrom": [[4.614, 2.664, 0.0], [-4.614, 2.664, 0.0], [1.52, -1.024, 35.515]], "species": ["N", "N", "N", "Nb", "Nb", "Nb", "N", "N", "N", "Si", "Si", "Si", "C", "C", "C", "Si", "Si", "Si", "C", "C", "C", "Si", "Si", "Si", "C", "C", "C", "Si", "Si", "Si", "C", "C", "C", "Si", "Si", "Si", "C", "C", "C", "Si", "Si", "Si", "C", "C", "C", "Si", "Si", "Si", "C", "C", "C", "Si", "Si", "Si", "C", "C", "C", "Si", "Si", "Si", "C", "C", "C", "Nb", "Nb", "N", "N", "N", "Nb", "Nb", "Nb", "N", "N", "N", "Nb", "Nb", "Nb", "N", "N", "N", "Nb", "Nb", "Nb"], "cartesian_positions_angstrom": [[0.027, 3.693, -14.694], [-1.575, 0.812, -14.564], [-3.047, 3.525, -14.527], [-0.014, 1.853, -13.386], [-3.124, 1.718, -13.316], [-1.449, 4.383, -13.308], [-4.609, 2.659, -12.126], [-1.562, 2.671, -12.122], [1.564, 2.672, -12.134], [-4.614, 2.668, -10.386], [-1.544, 2.658, -10.38], [1.539, 2.658, -10.39], [-0.002, 3.55, -9.775], [-1.54, 0.883, -9.766], [-3.078, 3.55, -9.765], [0.004, 3.556, -7.878], [-1.53, 0.883, -7.873], [-3.078, 3.548, -7.873], [0.003, 1.781, -7.242], [-1.539, 4.434, -7.241], [-3.068, 1.771, -7.24], [0.0, 1.772, -5.349], [1.536, 4.437, -5.347], [-1.536, 4.437, -5.348], [1.54, 0.887, -4.72], [-1.539, 0.886, -4.72], [0.0, 3.546, -4.719], [1.538, 0.888, -2.832], [-1.538, 0.888, -2.832], [0.0, 3.552, -2.832], [-1.538, 2.664, -2.209], [0.0, 0.0, -2.209], [1.538, 2.664, -2.209], [-1.538, 2.664, -0.315], [0.0, 0.0, -0.315], [1.538, 2.664, -0.315], [1.538, 0.888, 0.315], [-1.538, 0.888, 0.315], [0.0, 3.552, 0.315], [1.538, 0.888, 2.203], [-1.538, 0.888, 2.203], [0.0, 3.552, 2.203], [0.0, 1.776, 2.826], [1.538, 4.44, 2.826], [-1.538, 4.44, 2.826], [-0.0, 1.774, 4.723], [1.539, 4.437, 4.721], [-1.539, 4.436, 4.72], [1.539, 0.884, 5.354], [-1.539, 0.883, 5.353], [-0.0, 3.552, 5.353], [-3.072, 3.551, 7.243], [0.002, 3.556, 7.242], [3.075, 3.551, 7.242], [1.53, 2.66, 7.861], [-1.526, 2.659, 7.861], [0.002, 0.012, 7.862], [1.503, 2.642, 9.758], [-1.504, 2.643, 9.759], [-0.003, 0.039, 9.759], [-0.001, 3.602, 10.408], [3.029, 3.524, 10.408], [-3.032, 3.526, 10.409], [3.07, 1.77, 12.069], [-3.086, 1.774, 12.093], [1.471, 2.689, 13.208], [0.053, 0.065, 13.168], [-1.52, 2.592, 13.177], [-0.123, 3.562, 14.393], [1.587, 0.976, 14.387], [3.155, 3.474, 14.369], [-1.588, 4.449, 15.835], [-0.001, 1.777, 15.789], [1.529, 4.444, 15.578], [-1.653, 2.545, 17.054], [0.072, -0.107, 17.048], [1.525, 2.882, 17.088], [3.128, 3.473, 18.435], [-0.07, 3.469, 18.424], [-3.136, 3.631, 18.246], [2.971, 1.582, 19.708], [0.044, 1.614, 19.797], [-3.078, 1.859, 19.59]]}}], "notes_on_the_results": {"notes": ["at this strain the contact's ideal crystal is unstable, and distorts in the cell as it does in the bulk; the interface energy is rough, since a thin film needn't distort just as that bulk does, and each 0.03 eV an atom between them is worth about 0.3 J/m², or 28% of a typical 1 J/m²", "the search could add or remove atoms at the chemical potentials given, as if from a reservoir, and the interface energy includes what that gained; had the two crystals been their only source, with pure elements left over, the same cells would give 0.61 J/m², or less if those elements reacted in turn"]}, "run_times": ["structure search with the learned potential PET-MAD, 2 runs (83 to 192 atoms): 622 to 1,300 s each on 16 vCPUs (AMD EPYC).", "r²SCAN relaxation in our DFT code (83 atoms): 200 s on 16 vCPUs (AMD EPYC).", "r²SCAN single point in our DFT code (83 atoms): 99 s on 16 vCPUs (AMD EPYC).", "relaxation of the strained bulk contact with the learned potential PET-MAD (2 atoms): 19 s on 4 vCPUs (AMD EPYC).", "relaxations of a shaken bulk supercell with the learned potential PET-MAD (24 atoms): 23 s on 16 vCPUs (Intel Xeon).", "r²SCAN relaxation of a bulk supercell of the contact in our DFT code (24 atoms): 79 s on 16 vCPUs (Intel Xeon).", "r²SCAN single point of a bulk supercell of the contact in our DFT code, 2 runs (24 atoms): 18 to 36 s each on 16 vCPUs (Intel Xeon).", "r²SCAN single points of the bulk references in our DFT code (2 atoms): 8 s on 16 vCPUs (Intel Xeon)."]}